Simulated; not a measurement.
{"formula": "Au2SnTe3", "space_group": "C2/m", "property": "plasma frequency and Fermi velocity", "method": {"name": "r²SCAN+rVV10", "program": "The DFT code and BoltzTraP2 26.3.1", "known_error": "In our tests on 28 metals, its plasma frequencies missed the measured ones by 13% in the median and were mostly too high, most of all in the magnets Fe and FeSn, at 1.7 and 2.6 times the measured."}, "notes": ["BoltzTraP2 interpolated the bands from 427 irreducible k-points. The sums over the Fermi surface are at 300 K, without spin–orbit coupling. The plasma frequency is Drude's, unscreened. All electrons are taken to have one mean free path λ, which isn't calculated. Correlations that make electrons heavier are left out."], "caution": "The crystal's structure or ground state is in some doubt; see the notes after the results.", "values": {"plasma_frequency_eV": 2.46, "rms_fermi_velocity_1e5_m_per_s": 3.94, "resistivity_times_mean_free_path_1e-16_ohm_m2": 34.1, "lowest_plasma_frequency_eV": 1.55, "highest_plasma_frequency_eV": 3.11, "resistivity_times_mean_free_path_along_best_axis_1e-16_ohm_m2": 22.4, "resistivity_times_mean_free_path_along_worst_axis_1e-16_ohm_m2": 79.5}, "structure": {"cell": {"a": 23.105, "b": 4.259, "c": 7.29, "beta": 95.72}, "sites": [["Au", "4i", 0.0393, 0, 0.1595], ["Au", "4i", 0.3144, 0, 0.6652], ["Sn", "4i", 0.3451, 0, 0.0271], ["Te", "4i", 0.084, 0, 0.8099], ["Te", "4i", 0.2625, 0, 0.2988], ["Te", "4i", 0.428, 0, 0.6266]], "relaxed_in": "r²SCAN+rVV10", "starting_structure": "a calculated one from the Alexandria database"}, "ground_state": {"method": "r²SCAN+rVV10", "program": "dft", "energy_above_hull_meV_per_atom": 120, "magnetic_order": "none"}, "notes_on_the_results": {"notes": ["The plasma frequency is 3.11 eV at 2° from the normal to the ab plane, 2.46 along b and 1.55 at 2° from a, with a root mean square of 2.46. On their own k-mesh, these sums have 0.44 states per eV and atom at the Fermi level.", "The resistivity times λ is 22.4 × 10⁻¹⁶ Ω m² at 3° from the normal to the ab plane, 32.7 along b and 79.5 at 3° from a, with a harmonic mean of 34.1.", "The remaining notes are on the crystal's structure and ground state.", "Another structure of this formula, one built by analogy in space group Cc, lies 12 meV per atom below the crystal."]}, "run_times": {"this_property": ["r²SCAN+rVV10 single point with band energies, 5 runs (12 atoms, 144 k-points): from 22 s (bands at 64 k-points) to 91 s (bands at 320 k-points) on 16 vCPUs (Intel Xeon), summing to 4.5 min.", "BoltzTraP2, band interpolation and Boltzmann transport, 3 runs (12 atoms, 7 bands): from 3 s (64 irreducible k-points) to 4 s (427 irreducible k-points) on 4 vCPUs (AMD EPYC), summing to 10 s.", "Together these used 73 vCPU-minutes."]}}